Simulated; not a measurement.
{"formula": "FeP4", "space_group": "C2/c", "property": "relaxed structure and formation energy", "method": {"name": "r²SCAN", "program": "dft", "known_error": "On compounds other than oxides and halides in our tests, it missed measured formation enthalpies by 0.06 eV per atom and volumes by 1.6% on average. Its competing phases and elements may have used any of our builds. Put on one zero, their energies agreed within 0.13 meV per atom in nine of ten, but about one magnetic run in fifty ended in another state."}, "notes": ["A learned potential took the relaxation's first steps, and DFT finished it. No distortion of lower symmetry was looked for, except any that an order of spins or orbitals brings, so the crystal may be unstable against one.", "The hull is built from a list of measured and predicted phases of these elements, in the same method. Most of those were relaxed by a learned potential and then loosely by DFT, which in a few left the potential's cell as it was.", "In our tests the cohesive energies of 22 transition metals missed by 0.4 eV per atom on average, and a compound carries its elements' errors in proportion.", "A label such as P1 counts that element's sites, in the structure's order.", "A crystal with this formula and space group has been made, but this one began from another, predicted structure, and needn't have the same arrangement of atoms.", "r²SCAN puts the magnetic metals Cr, Fe and Co too low in energy beside many of their compounds, so one that has been made can seem unstable, most of all where that element is among its competing phases. In our tests, the formation energies of CoSb, Co₂P, Zr₂Co, HfCo₂, FeGe, FeSi and Cr₃Si lay about 0.1 to 0.2 eV per atom above measured ones, but those of Pt's alloys with Cr or Fe (CrPt₃, FePt, FePt₃ and Fe₃Pt) lay about as far below."], "structure": {"cell": {"a": 5.044, "b": 10.387, "c": 6.044, "beta": 113.4}, "sites": [["Fe", "4e", 0, 0.0869, 0.25], ["P", "8f", 0.2325, 0.2648, 0.8143], ["P", "8f", 0.2438, 0.4316, 0.3368]], "relaxed_in": "r²SCAN", "before_relaxation": {"source": "a calculated one from the Alexandria database", "space_group": "C2/c", "cell": {"a": 5.057, "b": 10.421, "c": 6.07, "beta": 113.72}, "sites": [["Fe", "4e", 0, 0.0866, 0.25], ["P", "8f", 0.2333, 0.2647, 0.8145], ["P", "8f", 0.2453, 0.4321, 0.3379]]}}, "values": {"formation_energy_eV_per_atom": -0.34, "energy_above_hull_meV_per_atom": 14, "cohesive_energy_eV_per_atom": 3.98, "band_gap_eV": 1.03, "gap_is_direct": false, "least_direct_gap_eV": 1.2, "density_g_per_cm3": 4.11, "volume_Å3_per_atom": 14.53, "magnetic_order": "none", "dimensions_of_bonding": 3, "is_polar": false, "nearest_neighbours_Å": {"P–P": 2.16, "Fe–P": 2.18}, "neighbours": {"Fe": "6 P (2 at 2.18, 2 at 2.25 and 2 at 2.32 Å) [FeP₆ octahedron, angles 79 to 98°]", "P1": "3 P (1 at 2.16, 1 at 2.20 and 1 at 2.26 Å) and 1 Fe at 2.18 Å", "P2": "2 Fe at 2.25 and 2.32 Å and 2 P at 2.26 Å"}, "shortest_distances_of_other_pairs_Å": {"Fe–Fe": 3.52}, "lowest_mixture_of_other_formulas": [{"formula": "FeP3", "space_group": "P-1", "share_of_atoms": 0.8, "formation_energy_eV_per_atom": -0.356, "structure_is_by_analogy": true}, {"formula": "P", "share_of_atoms": 0.2}], "energy_above_that_mixture_meV_per_atom": -55}, "measured": ["Measured on FeP4 (monoclinic, P21/c): band gap 0.32 eV (300 K, thermal gap, twice the resistivity activation energy, resistivity vs temperature).", "Measured on FeP4 (monoclinic, P21/c): density 4.133 g/cm³.", "Measured on FeP4 (monoclinic, P21/c): density 4.13 g/cm³ (298 K, X-ray density).", "Measured on FeP4 (C2221): volume 14.13 Å³/atom (diffraction)."], "notes_on_the_results": {"notes": ["Through its 6 P, Fe shares edges with 2 Fe.", "The formation energy is relative to ferromagnetic bcc Fe and black P (measured enthalpies usually start from red P or else from white P, which lies higher).", "The crystal lies 14 meV per atom above another structure of this formula, a measured one (COD 1539808) in space group C2/c too but with its atoms arranged differently. That structure has a formation energy of −0.353 eV per atom and 14.5 Å³ per atom, and is listed with 20 atoms in its primitive cell. On its own mesh of k-points, that structure's gap is 1.1 eV in r²SCAN.", "No moments survive from a start with parallel spins.", "The band gap is indirect, from a point near k = (0.46, 0, 0.08) to a point near k = (0, 1, 0.38). The least direct gap lies at a point near k = (0.44, 0.02, 0.06). Here k is in the reciprocal axes of the conventional cell.", "At its size, the gap in r²SCAN is typically 20 to 40% too narrow, by our tests, and can be under half the real one."]}, "run_times": {"relaxation_and_ground_state": ["The learned potential PET-OMat, first guess at the structure, which DFT may not use (10 atoms): 11 s on 4 vCPUs (AMD EPYC).", "r²SCAN single point, 2 runs (10 atoms): 10 s (80 k-points, spin-polarised) and 13 s (288 k-points) on 4 vCPUs (AMD EPYC).", "r²SCAN relaxation (10 atoms, 80 k-points, 6 steps): 13 s on 4 vCPUs (AMD EPYC).", "r²SCAN single point with band energies (10 atoms, 80 k-points, bands at 147 k-points): 7 s on 16 vCPUs (AMD EPYC).", "r²SCAN single point with band energies, 2 runs (10 atoms, 80 k-points): 7 s (bands at 30 k-points) and 11 s (bands at 68 k-points) on 4 vCPUs (AMD EPYC).", "Together these used 6.2 vCPU-minutes."]}}